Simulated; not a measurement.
{"formula": "SrCuBi", "space_group": "P6_3/mmc", "property": "Seebeck coefficient against doping and temperature", "of": {"carriers": "electrons"}, "method": {"name": "Boltzmann equation at a constant relaxation time, on HSE06's bands with spin–orbit coupling, as our own script fitted them to its levels and r²SCAN's", "program": "The DFT code and BoltzTraP2 26.3.1", "known_error": "In our tests on five undoped semimetals at 300 K, it had the wrong sign in two, and missed the measured coefficients by 8 to 79 μV/K, while it gave another, Fe₂VAl, a false gap of about 1 eV. In later tests with the DFT code on ScAs and WSi₂, whose bands overlap by over 1 eV, it had the right signs, and missed their small coefficients by up to 7 μV/K. Our only test on a doped crystal whose bands overlap by over 0.1 eV in r²SCAN was Cu₃SbSe₄, which is really a semiconductor, and there it missed measured coefficients by up to 370 μV/K."}, "notes": ["BoltzTraP2 interpolated the bands from 213 k-points that symmetry leaves distinct, and misses further points near the edges by about 4 meV.", "Each mass is that of one parabolic band with as many electrons and the same conductivity or Seebeck coefficient. Those are of the electrons alone, and count the undoped crystal's own among them.", "The values without an axis are for grains of all orientations side by side.", "While one sign of carrier conducts, the coefficient depends on how the relaxation time changes with energy, and not on its length. The second set of values has scattering in proportion to the density of states, which in doped crystals missed measurements by more, nearly always falling short, and sometimes had the wrong sign. Among undoped semimetals it had the measured sign in CoSi, NbP, NbAs, TaAs and ScAs, but on r²SCAN's bands not in Fe₂VAl.", "Doping only moves the Fermi level in the static crystal's bands, which is crude at 10²¹ per cm³. Phonon drag and polarons are left out, and whether the crystal can be so doped or so heated isn't calculated."], "caution": "Some of these results are doubtful; see the notes after them.", "structure": {"cell": {"a": 4.61, "c": 8.85}, "sites": [["Sr", "2a", 0, 0, 0], ["Cu", "2c", "1/3", "2/3", 0.25], ["Bi", "2d", "1/3", "2/3", 0.75]], "relaxed_in": "r²SCAN+rVV10", "starting_structure": "a calculated one from the Materials Project"}, "values": {"seebeck_coefficient_microvolt_per_K": null}, "ground_state": {"method": "r²SCAN+rVV10", "program": "dft", "energy_above_hull_meV_per_atom": 40, "magnetic_order": "none"}, "notes_on_the_results": {"notes": ["The fit to HSE06's levels misses by more than our check allows. So the figures are only a guide, and aren't counted as this crystal's values.", "The bands are r²SCAN's, corrected by a fit to HSE06's own levels at 72 k-points. Near the edges the fit misses a point that is left out of it by about 85 meV, on average.", "The bands have an overlap of 0.20 eV, against an overlap of 0.23 eV in r²SCAN with spin–orbit coupling. A narrow gap or an overlap can change much with the method, and these results with it. HSE06 was made self-consistent on a thin k-mesh, which can widen a narrow gap by about 0.05 eV.", "Within 0.3 eV of their bottom, the conduction bands have minima at M (3 valleys), at a point near k = (0.5, 0, 0.23) (6 valleys, 0.15 eV higher) and at Γ (one valley, 0.24 eV higher). Here k is in the reciprocal axes of the conventional cell. Near the conduction band's bottom the fit misses one of HSE06's own levels by 61 meV, so a valley there may be only the fit's, and the electrons' masses and coefficients may be well off. Valleys with a barrier of under 15 meV between them count as one.", "If the real crystal has a gap, even HSE06 may leave it too narrow or closed, since the structure was relaxed without one, which can move the bonds that set it.", "The undoped crystal's own electrons and holes change the coefficient by 10 μV/K or more up to 10²⁰ per cm³ at 300 K, up to 10²⁰ at 600 K and up to 10²¹ at 900 K, and the second set's often at heavier doping and lower temperature too. Those values hang on the overlap, and on giving electrons and holes the same relaxation time.", "The undoped values hang on the overlap, and the coefficient above all on the assumption that electrons and holes have the same relaxation time. At 300, 600 and 900 K the two sets disagree even in its sign, so the bands alone don't settle it.", "The highest power factor is sought among the dopings of 10¹⁷ to 10²¹ per cm³ that give the coefficient the carriers' own sign, and leave the Fermi level within 0.5 eV of the overlap. At 300, 600 and 900 K it is still rising at one of those limits. At 300 K its coefficient is under 100 μV/K in size, so the carriers' own conduction of heat would leave a poor thermoelectric.", "The remaining notes are on the crystal's structure and ground state.", "The ground state's bands, in r²SCAN+rVV10, touch or overlap only slightly, and that functional can close a real gap.", "Spin–orbit coupling takes the ground state's density of states at the Fermi level from 0.01 to 0.10 per eV per atom."]}, "run_times": {"this_property": ["r²SCAN single point, 2 runs (6 atoms): 3 s (75 k-points) and 6 s (726 k-points) on 4 vCPUs (AMD EPYC).", "r²SCAN single point with band energies, 2 runs (6 atoms, 405 k-points): 4 s (bands at 3 k-points) and 8 s (bands at 128 k-points) on 4 vCPUs (AMD EPYC).", "r²SCAN single point with band energies (6 atoms, 405 k-points, bands at 372 k-points): 16 s on 16 vCPUs (AMD EPYC).", "r²SCAN+SOC single point with band energies, 7 runs (6 atoms, 405 k-points): from 9 s (bands at 8 k-points) to 28 s (bands at 121 k-points) on 16 vCPUs (AMD EPYC), summing to 2.1 min.", "Gaussian-process model of a hybrid's correction to the bands, 5 runs: 1 to 2 s each on 4 vCPUs (AMD EPYC), summing to 9 s.", "HSE06+SOC single point with band energies, 4 runs (6 atoms, 32 k-points, light settings): from 4.9 min (bands at 15 k-points) to 6.3 min (bands at 19 k-points) on 16 vCPUs (AMD EPYC), summing to 22 min.", "BoltzTraP2, band interpolation and Boltzmann transport (6 atoms, 7 bands, 213 irreducible k-points): 21 s on 4 vCPUs (AMD EPYC).", "BoltzTraP2, band interpolation and search for valleys (6 atoms, 7 bands, 213 irreducible k-points): 15 s on 4 vCPUs (AMD EPYC).", "Together these used 6.5 vCPU-hours."]}}